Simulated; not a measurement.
{"formula": "GdOs2Si2", "space_group": "I4/mmm", "property": "Mössbauer parameters", "of": {"nucleus": "155Gd"}, "method": {"name": "r²SCAN", "program": "dft", "known_error": "In our tests its isomer shifts missed 17 measured ones by 0.02 mm/s on average, of a range of 0.7."}, "notes": ["The parameters are for atoms at rest. Velocities are for the γ ray of 86.5 keV. The coupling is eQVzz, for the ground level's tabulated quadrupole moment Q of +1270 mb (Stone, IAEA, INDC(NDS)-0833, 2021).", "The isomer shift is against a source in SmPd₃, from the density at the nucleus by a straight line that is fitted to the measured shifts of 17 sites. Thirteen of those sites are in closely related silicides, and none is in an oxide. In our tests on three metals, Vzz was 0.4 to 1.6 times the measured one.", "Spin–orbit coupling is left out, which can move the gradients at and beside Gd and Os. In our tests it moved some heavy elements' by next to nothing, and Bi's in Bi₂Se₃ by over half.", "The gradients are those of the magnetic state, whose order, uneven filling of the orbitals or slight distortion can give a site a gradient or an asymmetry that the structure's symmetry forbids.", "The remaining notes are on the crystal's structure and ground state.", "A non-collinear magnetic order, of which none was calculated, may be lower.", "r²SCAN can choose the wrong magnetic order in a metal."], "caution": "The crystal's structure or ground state is in some doubt; see the notes after the results.", "structure": {"cell": {"a": 4.174, "c": 9.679}, "sites": [["Gd", "2a", 0, 0, 0], ["Os", "4d", 0, 0.5, 0.25], ["Si", "4e", 0, 0, 0.3694]], "relaxed_in": "r²SCAN", "starting_structure": "a calculated one from the Materials Project"}, "values": {"sites": {"Gd": {"isomer_shift_mm_per_s": 0.49, "quadrupole_coupling_mm_per_s": -8.75, "Vzz_1e21_V_per_m2": -19.9, "asymmetry": 0, "Vzz_axis": "along c (towards a neighbouring Si)"}}}, "ground_state": {"method": "r²SCAN", "program": "dft", "energy_above_hull_meV_per_atom": 0, "magnetic_order": "ferromagnetic", "kind_of_order_is_decided_in_this_method": false}, "notes_on_the_results": {"notes": ["No hyperfine field is given, since in our tests at Eu and Gd its contact part was 3 to 8 times the whole measured field.", "The remaining notes are on the crystal's structure and ground state.", "The magnetic order is undecided, since the lowest states are too close to rank with confidence."]}, "run_times": {"this_property": ["r²SCAN single point with electric field gradients (5 atoms, 4,800 k-points, spin-polarised): 21 s on 16 vCPUs (AMD EPYC).", "r²SCAN single point with electric field gradients (5 atoms, 2,025 k-points, spin-polarised): 53 s on 4 vCPUs (AMD EPYC).", "Together these used 9.1 vCPU-minutes."]}}